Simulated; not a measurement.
{"film": "amorphous Ga–Zn oxide (Ga:Zn = 2:1)", "defect": "a doubly ionised oxygen vacancy", "series": "Oxygen vacancies in whole cells of amorphous In–Ga–Zn oxides, from film to film", "method": "Plane-wave PAW DFT in our DFT code, at the one k-point (¼, ¼, ¼) and at the film's own fixed lattice. r²SCAN found the structures, with the middle of a smooth cutoff at 330 eV in the searches and then at 540 eV. HSE06, DD-PBE0 and HISS are single points at those structures, at 510 eV. DD-PBE0 has 1/ε∞ = 0.313 of exact exchange, by the film's calculated ε∞, and HISS is a double range-separated hybrid. An even number of electrons was relaxed without spin, and then tested for a lower magnetic state in r²SCAN, but not in the hybrids. \"HSE06, relaxed\" has each structure converged again in HSE06. The search alone was at the k-point (½, ½, ½). A site is named by the metals about its O in the perfect film. A vacancy's site is the O's place that is left over when all O are matched to those by the least movement. The vacancy was relaxed at every O, and again with each near O halfway into it. Further starts came from a learned potential, which relaxed nine hard shakes at every O, and annealed the 16 lowest sites for 16 ps at up to 900 K. The neutral vacancy was relaxed at every O and about the lowest ionised forms, with metals drawn together, but had no anneal of its own, which may raise the level. A neutral form counts only if it keeps its electrons, though one that gives them to the conduction band may lie lower. A minimum or a hop wasn't kept if its atoms that move over 0.5 Å (16 or more, for a neutral form) form a chain across the cell, and so join their own images. A glass can relax for good when it's disturbed. So at low or limiting minima the defect was undone and the film relaxed, and any gain of over 0.05 eV was added back there, and at each minimum that is nearer to that film than to the first. That test can miss a gain, so a low site may still owe some of its depth to one. It can also find a gain that a form hadn't taken, which puts that form too high. A vacancy's O was put back in its own place and in other holes, 24 of them for the lowest sites. Hops between those minima were then tried in rounds, the likeliest to carry the flow first, by nudged elastic bands, and each saddle was converged and relaxed down both sides. It gets the lesser of their gains, and lies no lower than either. A converged elastic band also joins its own ends, at its top, and a low one that failed to was run longer, with twice the images. A band can step over a narrow saddle or a gain, or pass through a minimum or a hop that spans the cell, and so may join its ends too low. A minimum's chain across the cell was counted from the first film. But once the search had ended, up to two refused minima of charge +2 were tested further, if they lay over 0.05 eV under the lowest and had no chain as counted from a film that had relaxed for good. Each was kept if it stayed that low after more tests for a gain, and also after allowing for its change against plain vacancies in a cell four times as large. A gain that those tests found was also added back at any kept minimum that is nearer to its film than to every earlier one. The long-range barrier is the top of the lowest way that was found from a site to its own periodic image, over the cell's lowest site, without the zero-point energy. The diffusivity D is that of one defect in equilibrium on the whole periodic network, as the mean of three axes. The search aims at the lowest way in any direction, so D is often that of one channel, which repeats from cell to cell. Rates are from harmonic transition-state theory with quantum modes and no thermal expansion, times Skodje and Truhlar's tunnelling factor for a parabolic barrier. A prefactor is one saddle's rate divided by exp(−barrier/kT), so it includes the zero-point energy, which the barrier leaves out. Every method's rate has r²SCAN's prefactor, in which any other mode within 15 cm⁻¹ of zero counts as 15. The modes are the whole cell's, at the search's settings. A site's share of the time includes its vibrations' free energy, and a rate from the lowest site counts only for that site's share. Only the sites and saddles that matter most were converged at 540 eV, and have their own hybrids and modes. The rest keep the search's energies, moved as those moved on average, though a hybrid can reorder them by a few tenths of an eV. A linear fit of ours, of the hybrids' energies to interatomic distances, then picked any further minima of charge +2 that a hybrid might put under the lowest, and up to three of those were converged too. One was passed over if it lay in another relaxed film, or if its own or a neighbour's undoing showed a gain in r²SCAN, or by that fit one of over half its depth in a hybrid. No value is the fit's. It also picked saddles to converge, where their assumed heights made a hybrid's way across seem too low or too high. A step's free energy is never taken as lower than that of either end. Where unconverged minima more than halved D in that way, the weightiest were converged too. A missed hop would make D too low, and a missed deeper site too high. A real film also has rarer and deeper sites than one cell, and other defects that trap, so fewer defects should move more slowly there. A formation energy has the Fermi level at the same method's conduction edge, with the atoms at rest, counts O from ½O₂ and H from ½H₂, and has Kumagai and Oba's correction for a charge's images, as the mean over the cell's converged structures at that charge. The level is the Fermi level at which the lowest forms that were found at the two charges tie, wherever they lie in the cell. It's counted from that edge, so one in the gap is negative. D is the vacancy's, as the net flow of O that it carries, and not a tracer's. D at the edge is for the Fermi level at the conduction edge, if the ionised vacancy freely becomes the cell's lowest neutral one, which is assumed not to move. That one's hops would raise it, and a lower neutral form would lower it. It leaves out the charge +1, and the change in vibrations between those two. In, Ga and Zn count as bonded to O within 2.65, 2.35 and 2.5 Å, and to H within 2.45, 2.2 and 2.25. A bond to O is broken or made if it passes that by 0.15 Å on both sides. Each quantity is over those cells that have it. Without the gains that were added back, r²SCAN's mean barrier in the search would be 1.70 eV and not 1.55.", "film's_making": "The film is modelled by 8 cubic, periodic and stoichiometric cells of 168 atoms, with no surface and no hydrogen of their own. A learned potential cooled each from a melt, at 10 K/ps from 1,900 to 700 K, at no pressure. r²SCAN relaxed the cells to zero pressure, though a cube keeps a shear stress of about 1 GPa, and aged them: it put a vacancy (neutral, and +2) or a proton at each O, or a hydride beside each metal atom, relaxed, undid that and relaxed again, and kept any form that was over 0.04 eV lower with no O–O or metal–metal bond. A wider search can still find lower ones. A sputtered or ALD film isn't made so, and its structure may differ.", "known_errors": {"sites": "In six cells of different compositions, r²SCAN's search for the ionised vacancy went on with more starts at every O, about 65% more hops and a longer anneal at 1,000 K, which lowered the lowest site in two, by 0.05 and 0.15 eV (2 and 10% of the long-range barrier). None of those cells was of lowered density. A minimum that is nearer to several relaxed films than to the first takes the greatest of their gains, which may be too much. At the search's own sites every method takes r²SCAN's gain, which the lowest has in about a third of the cells. Some of a site's depth in a hybrid may be a gain of the film's that r²SCAN lacks. The remaining tests were of defects at single sites in such films. Forms in five compositions were relaxed again in cells eight times as large, in r²SCAN at the lower cutoff and with no new search. Some bare vacancies then gave their electrons to the band, and fell by 0.4 to 1.5 eV (30% of r²SCAN's gap or more), so the small cell can hold forms that a film wouldn't. They were all three neutral ones whose filled level lay within 0.3 eV of the conduction edge, three of 13 from there to 0.7, and seven of nine at +1 within 0.6, but none of 13 deeper forms. With electrons kept at the defect, 39 levels moved by 0.05 eV (root mean square; 4% of that gap), and 81 formation energies by 0.06, but 20 others, in which more than five atoms move over 0.5 Å, by 0.18 (15%). At the same structures, 16 r²SCAN levels differed in VASP by 0.04 eV, and 40 formation energies by 0.07 (root mean squares; 3 and 5% of the gap). From each method's conduction edge, 29 levels lay on average 0.57 eV higher in r²SCAN than in the RPA with G₀W₀'s edge, and 0.40 higher in HSE06 (19 and 14% of G₀W₀'s gap). DD-PBE0's and HISS's differed from the RPA's by 2 and 5% of it (root mean squares), though their gaps are 17% wider.", "diffusion": "An ionised vacancy's change fills much of so small a cell, so one cell's figures are rough. In six cells of different compositions, r²SCAN's search went on with more starts at every O, about 65% more hops and a longer anneal at 1,000 K. That found a lower way across in three, by 0.10 to 0.32 eV, and moved the barrier by 0.13 eV (root mean square; 9%) and D at 300 °C by 0.9 of a decade. In 12 cells the lowest site and the two weightiest saddles were converged again in a cell eight times as large, in r²SCAN at the lower cutoff and with no new search. The heights of 19 saddles moved by 0.27 eV (root mean square; 19% of the mean barrier), and by up to 0.8, while 5 didn't converge. None of those cells was of lowered density. A minimum that is nearer to several relaxed films than to the first takes the greatest of their gains, which may be too much. At the search's own sites every method takes r²SCAN's gain, which the lowest has in about a third of the cells. Some of a site's depth in a hybrid may be a gain of the film's that r²SCAN lacks. The remaining tests were of single hops in such films. At the full cutoff and with opposite finite differences, 12 hops' r²SCAN prefactors moved by 0.08 of a decade (root mean square; 20%), but the harmonic approximation itself wasn't tested. At the same structures, 31 r²SCAN barriers differed in VASP by 0.05 eV (root mean square; 6%). Against the RPA at the same structures, 36 barriers of defects with H were on average 12% lower in r²SCAN, and 7 to 8% in HSE06 and DD-PBE0, while HISS's scattered by 12%. For 24 of bare vacancies, the root mean square difference was 5% in HSE06 and DD-PBE0, 10% in r²SCAN and 14% in HISS."}, "lab_check": {"sites": "We found no measured thermodynamic level or formation energy of this defect in an amorphous film, so those and their trends with composition are unchecked. In crystalline ZnO, each method makes the vacancy deep, with no stable +1 charge, as is observed. Its filled level's depth there was 32% (1.0 eV) less than its absorption peak's energy in HSE06, which misses our bar of 0.8 eV, and 9 to 11% less in DD-PBE0 and HISS. With no bar set, 53 neutral vacancies' filled levels in amorphous InGaZnO₄ were compared with the mean optical depths of states in two sorts of transistor, which were put down to vacancies only by comparison with DFT. On average HSE06's were 17 and 31% too shallow, DD-PBE0's 36 and 13% too deep, and HISS's within 15%. HSE06's gap of amorphous InGaZnO₄ is 21% under measured ones, and DD-PBE0's and HISS's are 8 to 9% over.", "diffusion": "We found no measured barrier or rate that is known to be this defect's, so these values are unchecked. Models of films' anneals and transistors' drift that were built on like calculations have missed their tests against measurements."}, "density_g/cm³": 5.08, "cells": 8, "the level (+2/0) between a cell's lowest forms, from the conduction edge, in eV": {"cells": 8, "mean": {"r²SCAN": -0.05, "HSE06": -0.3, "DD-PBE0": -0.81, "HISS": -0.55, "HSE06, relaxed": -0.32}, "standard_deviation": {"r²SCAN": 0.2, "HSE06": 0.22, "DD-PBE0": 0.22, "HISS": 0.24, "HSE06, relaxed": 0.22}, "least": {"r²SCAN": -0.42, "HSE06": -0.67, "DD-PBE0": -1.18, "HISS": -0.94, "HSE06, relaxed": -0.69}, "most": {"r²SCAN": 0.19, "HSE06": -0.01, "DD-PBE0": -0.52, "HISS": -0.26, "HSE06, relaxed": -0.03}}, "a cell's lowest formation energy at charge +2, with the Fermi level at the conduction edge, in eV": {"cells": 8, "mean": {"r²SCAN": 3.03, "HSE06": 3.37, "DD-PBE0": 4.53, "HISS": 4.27, "HSE06, relaxed": 3.42}, "standard_deviation": {"r²SCAN": 0.27, "HSE06": 0.31, "DD-PBE0": 0.35, "HSE06, relaxed": 0.3}, "least": {"r²SCAN": 2.71, "DD-PBE0": 3.99, "HISS": 3.63, "HSE06, relaxed": 3.01}, "most": {"r²SCAN": 3.57, "HSE06": 3.89, "DD-PBE0": 5.06, "HSE06, relaxed": 3.93}}, "a cell's lowest formation energy at charge 0, with the Fermi level at the conduction edge, in eV": {"cells": 8, "mean": {"r²SCAN": 2.93, "HSE06": 2.78, "DD-PBE0": 2.9, "HISS": 3.17, "HSE06, relaxed": 2.78}, "standard_deviation": {"r²SCAN": 0.16, "HSE06": 0.15, "DD-PBE0": 0.14, "HISS": 0.17, "HSE06, relaxed": 0.16}, "least": {"r²SCAN": 2.71, "DD-PBE0": 2.69}, "most": {"r²SCAN": 3.12, "HSE06": 2.97, "DD-PBE0": 3.07, "HSE06, relaxed": 2.97}}, "the long-range barrier at charge +2, in eV": {"cells": 8, "mean": {"r²SCAN": 1.56, "HSE06": 1.62, "DD-PBE0": 1.7, "HISS": 1.87, "HSE06, relaxed": 1.62}, "standard_deviation": {"r²SCAN": 0.25, "HSE06": 0.27, "DD-PBE0": 0.28, "HISS": 0.28, "HSE06, relaxed": 0.27}, "least": {"r²SCAN": 1.14, "HSE06": 1.24, "DD-PBE0": 1.33, "HSE06, relaxed": 1.24}, "most": {"r²SCAN": 1.94, "HSE06": 2.06, "DD-PBE0": 2.14, "HISS": 2.35, "HSE06, relaxed": 2.06}}, "D's activation energy from 100 to 400 °C, in eV": {"cells": 8, "mean": {"r²SCAN": 1.5, "HSE06": 1.56, "DD-PBE0": 1.64, "HISS": 1.82, "HSE06, relaxed": 1.57}, "standard_deviation": {"r²SCAN": 0.28, "HSE06": 0.3, "DD-PBE0": 0.31, "HISS": 0.29, "HSE06, relaxed": 0.29}, "least": {"r²SCAN": 1.02, "HSE06": 1.13, "DD-PBE0": 1.19, "HSE06, relaxed": 1.13}, "most": {"r²SCAN": 1.9, "HSE06": 2.02, "DD-PBE0": 2.1, "HISS": 2.3, "HSE06, relaxed": 2.01}}, "the formation energy at charge +2 at the top of the lowest way of hops across a cell, with the Fermi level at the conduction edge, in eV": {"cells": 8, "mean": {"r²SCAN": 4.59, "HSE06": 4.99, "DD-PBE0": 6.23, "HISS": 6.15, "HSE06, relaxed": 5.04}, "standard_deviation": {"r²SCAN": 0.13, "HSE06": 0.15, "DD-PBE0": 0.17, "HISS": 0.19, "HSE06, relaxed": 0.14}, "least": {"r²SCAN": 4.35, "HISS": 5.77}, "most": {"r²SCAN": 4.76, "HSE06": 5.17, "DD-PBE0": 6.39, "HISS": 6.36, "HSE06, relaxed": 5.21}}, "log10 of D, in cm²/s, at 100 °C": {"cells": 8, "mean": {"r²SCAN": -21.8, "HSE06": -22.6, "DD-PBE0": -23.6, "HISS": -25.9, "HSE06, relaxed": -22.5}, "standard_deviation": {"r²SCAN": 3.3, "HSE06": 3.5, "DD-PBE0": 3.8, "HISS": 3.8, "HSE06, relaxed": 3.6}}, "log10 of D, in cm²/s, at 200 °C": {"cells": 8, "mean": {"r²SCAN": -17.5, "HSE06": -18.1, "DD-PBE0": -18.9, "HISS": -20.7, "HSE06, relaxed": -18.1}, "standard_deviation": {"r²SCAN": 2.5, "HSE06": 2.7, "DD-PBE0": 2.9, "HISS": 3.0, "HSE06, relaxed": 2.8}}, "log10 of D, in cm²/s, at 300 °C": {"cells": 8, "mean": {"r²SCAN": -14.7, "HSE06": -15.2, "HSE06, relaxed": -15.1}, "standard_deviation": {"r²SCAN": 2.0, "HSE06": 2.2, "DD-PBE0": 2.3, "HISS": 2.5, "HSE06, relaxed": 2.2}}, "log10 of D, in cm²/s, at 400 °C": {"cells": 8, "mean": {"r²SCAN": -12.7, "HSE06": -13.2, "DD-PBE0": -13.7, "HISS": -15.0, "HSE06, relaxed": -13.1}, "standard_deviation": {"r²SCAN": 1.7, "HSE06": 1.9, "DD-PBE0": 1.9, "HISS": 2.1, "HSE06, relaxed": 1.9}}, "log10 of D at the edge, in cm²/s, at 100 °C": {"cells": 8, "mean": {"r²SCAN": -24.0, "HSE06": -30.2, "DD-PBE0": -45.3, "HISS": -40.8, "HSE06, relaxed": -30.7}, "standard_deviation": {"r²SCAN": 2.4, "HSE06": 3.4, "DD-PBE0": 3.5, "HISS": 4.0, "HSE06, relaxed": 3.3}}, "log10 of D at the edge, in cm²/s, at 200 °C": {"cells": 8, "mean": {"r²SCAN": -19.1, "HSE06": -23.9, "DD-PBE0": -35.9, "HISS": -32.3, "HSE06, relaxed": -24.4}, "standard_deviation": {"r²SCAN": 1.9, "HSE06": 2.6, "DD-PBE0": 2.7, "HISS": 3.1, "HSE06, relaxed": 2.6}}, "log10 of D at the edge, in cm²/s, at 300 °C": {"cells": 8, "standard_deviation": {"r²SCAN": 1.5, "HSE06": 2.1, "DD-PBE0": 2.3, "HISS": 2.6, "HSE06, relaxed": 2.1}}, "log10 of D at the edge, in cm²/s, at 400 °C": {"cells": 8, "mean": {"r²SCAN": -13.7, "HSE06": -17.0, "DD-PBE0": -25.4, "HISS": -23.0}, "standard_deviation": {"r²SCAN": 1.3, "HSE06": 1.8, "DD-PBE0": 1.9, "HISS": 2.2, "HSE06, relaxed": 1.8}}, "r²SCAN's_energy_at_charge_+2_after_a_plain_relaxation,_over_its_cell's_mean,_by_the_metals_about_the_O_eV": {"Ga3Zn": "-0.37, with a standard deviation of 0.85 over 20 sites", "GaZn3": "-0.22, with a standard deviation of 0.88 over 33 sites", "GaZn2": "-0.21, with a standard deviation of 0.71 over 86 sites", "Ga2Zn2": "-0.18, with a standard deviation of 0.83 over 62 sites", "Ga2Zn": "0.07, with a standard deviation of 0.86 over 351 sites", "Ga3": "0.12, with a standard deviation of 0.86 over 184 sites", "Ga2": "0.20, with a standard deviation of 0.75 over 15 sites"}}